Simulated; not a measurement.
{"material": "amorphous Ta₀.₈Zr₀.₂O₂.₄ on 4H-SiC", "family": "amorphous insulators on GaN and silicon carbide", "design": {"channel": "4H-SiC", "host": "Ta", "guest": "Zr", "share": 0.2, "nitrogen": 0}, "what": "one periodic stack of amorphous Ta₀.₈Zr₀.₂O₂.₄ and 4H-SiC(0001), with two interfaces", "formula": "Ta20Zr5C120H24O72Si120", "method": "Quenched from the melt with the learned potential PET-MAD, and partly relaxed in r²SCAN with the channel's inner planes held. The barriers use this stack's line-up, HSE06 edges for the channel, and dielectric-dependent PBE0 edges for the vibrating glass. The channel is two mirrored halves, whose backs are capped with hydrogen and face each other across a gap.", "check_against_measurements": {"summary": "Barriers for holes were compared with 18 photoemission values from three groups, mostly of simple oxides on GaN. A change of insulator within one group's values was 0.63 eV off, against 1.03 eV for predicting no change, but among the metal oxides alone it was hardly better than predicting no change. Barriers for electrons failed the same check (1.6 eV off, no better than no change), and oxynitrides, the interface's own dipole and the other properties are unchecked.", "properties": {"barrier for holes": {"bar": "missed, with an error in a change of 0.63 eV, where 0.5 was allowed and predicting no change gives 1.03", "least_change_taken_as_resolved": "0.65 eV"}}, "failed": {"barrier for electrons": "an error in a change of 1.63 eV, against a bar of 0.50 and 1.60 for predicting no change"}}, "known_limit": "Against 12 measured cases on GaN and SiC, ten of this method's conduction edges were within about 0.8 eV, as often high as low. MgO's was about 3 eV too low, and that of an oxide of Al and Ti 1.5 eV too high. So a change in the barrier for electrons between insulators was no better than predicting none.", "caveats": ["By our own rule, a cell is partly crystallised if its cations' strongest Bragg peak is over half a perfect crystal's. Glassy ones have 0.15 to 0.4 of it, and some lie between.", "The hybrid's gaps of these glasses can miss those of real films by about 2 eV either way. Silica's is 9.9 eV against a measured 8.9 (Afanas'ev and Stesmans, 2000), and MgO's barriers on GaN are 2.3 eV for holes and 0.1 for electrons, against a measured 1.2 and 2.8 (Supardan and colleagues, 2019)."], "quench_ps": 13.8, "partly_crystallised": false, "strongest_bragg_peak_of_the_cations": 0.485, "barriers_ev": {"electrons": 0.514, "holes": 1.912}, "r2scan_gap_at_one_k_point_ev": 2.775, "largest_force_left_ev_angstrom": 0.102, "structure_from_learned_potential": {"lattice_angstrom": [[9.228, 5.328, 0.0], [-9.228, 5.328, 0.0], [0.0, 0.0, 43.158]], "sites_fractional": [["Si", 0.0012, 0.5008, 0.6345], ["Si", 0.1674, 0.8363, 0.6357], ["Si", 0.0003, 0.0001, 0.6346], ["Si", 0.1694, 0.3375, 0.634], ["Si", 0.339, 0.6665, 0.6362], ["Si", 0.336, 0.1684, 0.6348], ["Si", 0.4971, 0.4976, 0.6329], ["Si", 0.6692, 0.8381, 0.6357], ["Si", 0.4998, 0.0003, 0.6349], ["Si", 0.6653, 0.3368, 0.6358], ["Si", 0.839, 0.6708, 0.6372], ["Si", 0.8385, 0.1692, 0.6343], ["C", 0.1707, 0.6688, 0.6221], ["C", 0.3338, 0.001, 0.6204], ["C", 0.1677, 0.1682, 0.6211], ["C", 0.3338, 0.5021, 0.6191], ["C", 0.5016, 0.8337, 0.6205], ["C", 0.5008, 0.3337, 0.6191], ["C", 0.6688, 0.6687, 0.6223], ["C", 0.8346, 0.0013, 0.62], ["C", 0.6691, 0.1697, 0.6218], ["C", 0.8343, 0.5023, 0.6215], ["C", 0.0015, 0.835, 0.6201], ["C", 0.0019, 0.3354, 0.6195], ["Si", 0.1677, 0.6672, 0.5773], ["Si", 0.3331, 1.0, 0.5768], ["Si", 0.1668, 0.1667, 0.5769], ["Si", 0.3331, 0.5006, 0.5761], ["Si", 0.5001, 0.833, 0.5769], ["Si", 0.5002, 0.3331, 0.5762], ["Si", 0.6676, 0.6675, 0.5774], ["Si", 0.8333, 1.0, 0.5765], ["Si", 0.6671, 0.1674, 0.5772], ["Si", 0.8332, 0.5005, 0.5772], ["Si", 0.0001, 0.8334, 0.5768], ["Si", 0.0002, 0.3336, 0.5763], ["C", 0.1667, 0.5, 0.5622], ["C", 0.3333, 0.8333, 0.5622], ["C", 0.1667, 1.0, 0.5622], ["C", 0.3333, 0.3333, 0.5622], ["C", 0.5, 0.6667, 0.5622], ["C", 0.5, 0.1667, 0.5622], ["C", 0.6667, 0.5, 0.5622], ["C", 0.8333, 0.8333, 0.5622], ["C", 0.6667, 1.0, 0.5622], ["C", 0.8333, 0.3333, 0.5622], ["C", 0.0, 0.6667, 0.5622], ["C", 0.0, 0.1667, 0.5622], ["Si", 0.1667, 0.5, 0.5183], ["Si", 0.3333, 0.8333, 0.5183], ["Si", 0.1667, 1.0, 0.5183], ["Si", 0.3333, 0.3333, 0.5183], ["Si", 0.5, 0.6667, 0.5183], ["Si", 0.5, 0.1667, 0.5183], ["Si", 0.6667, 0.5, 0.5183], ["Si", 0.8333, 0.8333, 0.5183], ["Si", 0.6667, 1.0, 0.5183], ["Si", 0.8333, 0.3333, 0.5183], ["Si", 0.0, 0.6667, 0.5183], ["Si", 0.0, 0.1667, 0.5183], ["C", 0.1667, 0.6667, 0.5037], ["C", 0.3333, 0.0, 0.5037], ["C", 0.1667, 0.1667, 0.5037], ["C", 0.3333, 0.5, 0.5037], ["C", 0.5, 0.8333, 0.5037], ["C", 0.5, 0.3333, 0.5037], ["C", 0.6667, 0.6667, 0.5037], ["C", 0.8333, 0.0, 0.5037], ["C", 0.6667, 0.1667, 0.5037], ["C", 0.8333, 0.5, 0.5037], ["C", 0.0, 0.8333, 0.5037], ["C", 0.0, 0.3333, 0.5037], ["Si", 0.1667, 0.6667, 0.4599], ["Si", 0.3333, 0.0, 0.4599], ["Si", 0.1667, 0.1667, 0.4599], ["Si", 0.3333, 0.5, 0.4599], ["Si", 0.5, 0.8333, 0.4599], ["Si", 0.5, 0.3333, 0.4599], ["Si", 0.6667, 0.6667, 0.4599], ["Si", 0.8333, 0.0, 0.4599], ["Si", 0.6667, 0.1667, 0.4599], ["Si", 0.8333, 0.5, 0.4599], ["Si", 0.0, 0.8333, 0.4599], ["Si", 0.0, 0.3333, 0.4599], ["C", 1.0, 0.5, 0.4455], ["C", 0.1667, 0.8333, 0.4455], ["C", 0.0, 0.0, 0.4455], ["C", 0.1667, 0.3333, 0.4455], ["C", 0.3333, 0.6667, 0.4455], ["C", 0.3333, 0.1667, 0.4455], ["C", 0.5, 0.5, 0.4455], ["C", 0.6667, 0.8333, 0.4455], ["C", 0.5, 1.0, 0.4455], ["C", 0.6667, 0.3333, 0.4455], ["C", 0.8333, 0.6667, 0.4455], ["C", 0.8333, 0.1667, 0.4455], ["Si", 1.0, 0.5, 0.4016], ["Si", 0.1667, 0.8333, 0.4016], ["Si", 0.0, 0.0, 0.4016], ["Si", 0.1667, 0.3333, 0.4016], ["Si", 0.3333, 0.6667, 0.4016], ["Si", 0.3333, 0.1667, 0.4016], ["Si", 0.5, 0.5, 0.4016], ["Si", 0.6667, 0.8333, 0.4016], ["Si", 0.5, 1.0, 0.4016], ["Si", 0.6667, 0.3333, 0.4016], ["Si", 0.8333, 0.6667, 0.4016], ["Si", 0.8333, 0.1667, 0.4016], ["C", 0.1667, 0.6667, 0.387], ["C", 0.3333, 0.0, 0.387], ["C", 0.1667, 0.1667, 0.387], ["C", 0.3333, 0.5, 0.387], ["C", 0.5, 0.8333, 0.387], ["C", 0.5, 0.3333, 0.387], ["C", 0.6667, 0.6667, 0.387], ["C", 0.8333, 0.0, 0.387], ["C", 0.6667, 0.1667, 0.387], ["C", 0.8333, 0.5, 0.387], ["C", 0.0, 0.8333, 0.387], ["C", 0.0, 0.3333, 0.387], ["H", 0.1667, 0.6667, 0.3622], ["H", 0.3333, 0.0, 0.3622], ["H", 0.1667, 0.1667, 0.3622], ["H", 0.3333, 0.5, 0.3622], ["H", 0.5, 0.8333, 0.3622], ["H", 0.5, 0.3333, 0.3622], ["H", 0.6667, 0.6667, 0.3622], ["H", 0.8333, 0.0, 0.3622], ["H", 0.6667, 0.1667, 0.3622], ["H", 0.8333, 0.5, 0.3622], ["H", 0.0, 0.8333, 0.3622], ["H", 0.0, 0.3333, 0.3622], ["Si", 0.9947, 0.5022, 0.0003], ["Si", 0.1678, 0.8397, 0.9999], ["Si", 0.0, 0.0044, 0.0006], ["Si", 0.1673, 0.3411, 0.9997], ["Si", 0.3315, 0.6728, 0.9997], ["Si", 0.3315, 0.1719, 0.9998], ["Si", 0.4991, 0.5037, 0.9996], ["Si", 0.6675, 0.8367, 0.0007], ["Si", 0.4999, 0.0029, 0.0008], ["Si", 0.6646, 0.3381, 0.0007], ["Si", 0.833, 0.6745, 0.9996], ["Si", 0.8333, 0.173, 0.0002], ["C", 0.1639, 0.6702, 0.014], ["C", 0.3339, 0.0054, 0.0146], ["C", 0.1657, 0.1725, 0.0143], ["C", 0.3332, 0.5064, 0.0142], ["C", 0.4993, 0.8359, 0.0145], ["C", 0.4979, 0.3362, 0.0145], ["C", 0.6651, 0.6692, 0.0149], ["C", 0.8338, 0.0054, 0.0145], ["C", 0.6656, 0.1702, 0.0147], ["C", 0.8312, 0.5052, 0.0145], ["C", 0.002, 0.8387, 0.0148], ["C", 0.0002, 0.338, 0.0148], ["Si", 0.166, 0.6672, 0.0581], ["Si", 0.3334, 0.0011, 0.0583], ["Si", 0.1664, 0.1677, 0.0582], ["Si", 0.3334, 0.5014, 0.0581], ["Si", 0.4997, 0.8332, 0.0583], ["Si", 0.4996, 0.3337, 0.0582], ["Si", 0.6662, 0.6667, 0.0583], ["Si", 0.8336, 0.0011, 0.0583], ["Si", 0.6664, 0.1671, 0.0584], ["Si", 0.833, 0.5011, 0.0583], ["Si", 0.0005, 0.8341, 0.0583], ["Si", 0.0002, 0.334, 0.0583], ["C", 0.1667, 0.5, 0.0728], ["C", 0.3333, 0.8333, 0.0728], ["C", 0.1667, 1.0, 0.0728], ["C", 0.3333, 0.3333, 0.0728], ["C", 0.5, 0.6667, 0.0728], ["C", 0.5, 0.1667, 0.0728], ["C", 0.6667, 0.5, 0.0728], ["C", 0.8333, 0.8333, 0.0728], ["C", 0.6667, 1.0, 0.0728], ["C", 0.8333, 0.3333, 0.0728], ["C", 0.0, 0.6667, 0.0728], ["C", 0.0, 0.1667, 0.0728], ["Si", 0.1667, 0.5, 0.1167], ["Si", 0.3333, 0.8333, 0.1167], ["Si", 0.1667, 1.0, 0.1167], ["Si", 0.3333, 0.3333, 0.1167], ["Si", 0.5, 0.6667, 0.1167], ["Si", 0.5, 0.1667, 0.1167], ["Si", 0.6667, 0.5, 0.1167], ["Si", 0.8333, 0.8333, 0.1167], ["Si", 0.6667, 1.0, 0.1167], ["Si", 0.8333, 0.3333, 0.1167], ["Si", 0.0, 0.6667, 0.1167], ["Si", 0.0, 0.1667, 0.1167], ["C", 0.1667, 0.6667, 0.1313], ["C", 0.3333, 0.0, 0.1313], ["C", 0.1667, 0.1667, 0.1313], ["C", 0.3333, 0.5, 0.1313], ["C", 0.5, 0.8333, 0.1313], ["C", 0.5, 0.3333, 0.1313], ["C", 0.6667, 0.6667, 0.1313], ["C", 0.8333, 0.0, 0.1313], ["C", 0.6667, 0.1667, 0.1313], ["C", 0.8333, 0.5, 0.1313], ["C", 0.0, 0.8333, 0.1313], ["C", 0.0, 0.3333, 0.1313], ["Si", 0.1667, 0.6667, 0.175], ["Si", 0.3333, 0.0, 0.175], ["Si", 0.1667, 0.1667, 0.175], ["Si", 0.3333, 0.5, 0.175], ["Si", 0.5, 0.8333, 0.175], ["Si", 0.5, 0.3333, 0.175], ["Si", 0.6667, 0.6667, 0.175], ["Si", 0.8333, 0.0, 0.175], ["Si", 0.6667, 0.1667, 0.175], ["Si", 0.8333, 0.5, 0.175], ["Si", 0.0, 0.8333, 0.175], ["Si", 0.0, 0.3333, 0.175], ["C", 1.0, 0.5, 0.1895], ["C", 0.1667, 0.8333, 0.1895], ["C", 0.0, 0.0, 0.1895], ["C", 0.1667, 0.3333, 0.1895], ["C", 0.3333, 0.6667, 0.1895], ["C", 0.3333, 0.1667, 0.1895], ["C", 0.5, 0.5, 0.1895], ["C", 0.6667, 0.8333, 0.1895], ["C", 0.5, 1.0, 0.1895], ["C", 0.6667, 0.3333, 0.1895], ["C", 0.8333, 0.6667, 0.1895], ["C", 0.8333, 0.1667, 0.1895], ["Si", 1.0, 0.5, 0.2334], ["Si", 0.1667, 0.8333, 0.2334], ["Si", 0.0, 0.0, 0.2334], ["Si", 0.1667, 0.3333, 0.2334], ["Si", 0.3333, 0.6667, 0.2334], ["Si", 0.3333, 0.1667, 0.2334], ["Si", 0.5, 0.5, 0.2334], ["Si", 0.6667, 0.8333, 0.2334], ["Si", 0.5, 1.0, 0.2334], ["Si", 0.6667, 0.3333, 0.2334], ["Si", 0.8333, 0.6667, 0.2334], ["Si", 0.8333, 0.1667, 0.2334], ["C", 0.1667, 0.6667, 0.248], ["C", 0.3333, 0.0, 0.248], ["C", 0.1667, 0.1667, 0.248], ["C", 0.3333, 0.5, 0.248], ["C", 0.5, 0.8333, 0.248], ["C", 0.5, 0.3333, 0.248], ["C", 0.6667, 0.6667, 0.248], ["C", 0.8333, 0.0, 0.248], ["C", 0.6667, 0.1667, 0.248], ["C", 0.8333, 0.5, 0.248], ["C", 0.0, 0.8333, 0.248], ["C", 0.0, 0.3333, 0.248], ["H", 0.1667, 0.6667, 0.2728], ["H", 0.3333, 0.0, 0.2728], ["H", 0.1667, 0.1667, 0.2728], ["H", 0.3333, 0.5, 0.2728], ["H", 0.5, 0.8333, 0.2728], ["H", 0.5, 0.3333, 0.2728], ["H", 0.6667, 0.6667, 0.2728], ["H", 0.8333, 0.0, 0.2728], ["H", 0.6667, 0.1667, 0.2728], ["H", 0.8333, 0.5, 0.2728], ["H", 0.0, 0.8333, 0.2728], ["H", 0.0, 0.3333, 0.2728], ["O", 0.9058, 0.8378, 0.8397], ["O", 0.5382, 0.0768, 0.8531], ["Ta", 0.3675, 0.6384, 0.7906], ["O", 0.8303, 0.192, 0.9626], ["Ta", 0.2053, 0.8553, 0.7608], ["O", 0.8563, 0.3135, 0.7256], ["O", 0.3167, 0.6843, 0.9612], ["O", 0.0764, 0.5572, 0.8589], ["O", 0.6168, 0.6404, 0.8507], ["O", 0.8678, 0.857, 0.7238], ["O", 0.1605, 0.9653, 0.7307], ["O", 0.9935, 0.2635, 0.7837], ["O", 0.0868, 0.8592, 0.7933], ["O", 0.4931, 0.9877, 0.672], ["O", 0.8298, 0.2124, 0.8566], ["Ta", 0.7142, 0.439, 0.8039], ["O", 0.5668, 0.7594, 0.7909], ["Ta", 0.6879, 0.1892, 0.7476], ["O", 0.6453, 0.3433, 0.6736], ["Ta", 0.8449, 0.9932, 0.7029], ["O", 0.3125, 0.4515, 0.7799], ["O", 0.2397, 0.6984, 0.7782], ["O", 0.187, 0.8588, 0.9615], ["O", 0.3614, 0.6614, 0.6747], ["O", 0.9942, 0.8737, 0.9118], ["O", 0.716, 0.3711, 0.7649], ["O", 0.8671, 0.9676, 0.7941], ["O", 0.8661, 0.1731, 0.6723], ["O", 0.9941, 0.167, 0.722], ["Ta", 0.2767, 0.7092, 0.8658], ["O", 0.8372, 0.6995, 0.9629], ["O", 0.3673, 0.8876, 0.7335], ["O", 0.7803, 0.5182, 0.8488], ["O", 0.5304, 0.2927, 0.8177], ["O", 0.4875, 0.9841, 0.9628], ["Ta", 0.8657, 0.1401, 0.8134], ["O", 0.5475, 0.4855, 0.7215], ["O", 0.6626, 0.1524, 0.9117], ["O", 0.4694, 0.4743, 0.67], ["Ta", 0.6566, 0.5348, 0.8806], ["Zr", 0.3533, 0.3669, 0.928], ["O", 0.2379, 0.0722, 0.8436], ["O", 0.4515, 0.671, 0.7314], ["Ta", 0.0136, 0.3517, 0.6994], ["O", 0.1774, 0.3605, 0.9614], ["Ta", 0.4898, 0.3055, 0.7023], ["O", 0.1876, 0.1772, 0.9107], ["O", 0.8628, 0.6855, 0.6746], ["O", 0.6794, 0.8612, 0.6741], ["O", 0.6873, 0.0162, 0.7244], ["Zr", 0.1583, 0.2662, 0.7582], ["O", 0.1556, 0.8373, 0.6733], ["Ta", 0.3531, 0.8611, 0.9323], ["O", 0.6697, 0.338, 0.9627], ["O", 0.3134, 0.9931, 0.9124], ["O", 0.6964, 0.1182, 0.7864], ["O", 0.349, 0.1767, 0.6724], ["O", 1.0, 0.4848, 0.6725], ["O", 0.9629, 0.3719, 0.9063], ["O", 0.4863, 0.4895, 0.9623], ["O", 0.4526, 0.8406, 0.8952], ["O", 0.7052, 0.941, 0.8387], ["Ta", 0.4078, 0.0849, 0.827], ["O", 0.302, 0.3014, 0.7209], ["O", 0.6833, 0.8441, 0.9633], ["Ta", 0.8848, 0.4142, 0.8636], ["O", 0.7314, 0.6204, 0.7959], ["O", 0.7789, 0.9547, 0.9067], ["O", 0.7787, 0.4445, 0.9], ["O", 0.1909, 0.6932, 0.91], ["O", 0.1718, 0.3563, 0.6719], ["Zr", 0.4824, 0.8535, 0.7056], ["O", 0.8575, 0.3897, 0.8177], ["Ta", 0.0656, 0.0024, 0.819], ["O", 0.4857, 0.3778, 0.8924], ["O", 0.0412, 0.6967, 0.734], ["O", 0.1759, 0.455, 0.7254], ["O", 0.6918, 0.6638, 0.9121], ["O", 0.3744, 0.0031, 0.7881], ["Ta", 0.8166, 0.8378, 0.9334], ["O", 0.3447, 0.6326, 0.8347], ["O", 0.3143, 0.1728, 0.9618], ["O", 0.0185, 0.1419, 0.8367], ["Zr", 0.1447, 0.5001, 0.9316], ["O", 0.2975, 0.4969, 0.9066], ["O", 0.5231, 0.1834, 0.7288], ["Ta", 0.7294, 0.7833, 0.8177], ["O", 0.2831, 0.8543, 0.8453], ["Ta", 0.1614, 0.0163, 0.9308], ["O", 0.9825, 0.4878, 0.9623], ["Ta", 0.3756, 0.5051, 0.7068], ["O", 0.9861, 0.9898, 0.6727], ["O", 0.1729, 0.1327, 0.7853], ["Ta", 0.0169, 0.8115, 0.7054], ["O", 0.0006, 0.998, 0.9622], ["Zr", 0.6657, 0.0137, 0.8785], ["Ta", 0.789, 0.3077, 0.9342]]}, "structure_after_r2scan": {"lattice_angstrom": [[9.228, 5.328, 0.0], [-9.228, 5.328, 0.0], [0.0, 0.0, 43.158]], "sites_fractional": [["Si", 0.9998, 0.4973, 0.6346], ["Si", 0.1665, 0.8333, 0.6354], ["Si", 0.9997, 0.9971, 0.6342], ["Si", 0.1688, 0.3348, 0.634], ["Si", 0.3378, 0.6636, 0.6359], ["Si", 0.3352, 0.1657, 0.6347], ["Si", 0.4963, 0.495, 0.633], ["Si", 0.6681, 0.8348, 0.6353], ["Si", 0.4987, 0.9971, 0.635], ["Si", 0.6647, 0.3339, 0.6356], ["Si", 0.8378, 0.6673, 0.6367], ["Si", 0.8377, 0.1659, 0.6341], ["C", 0.1693, 0.6657, 0.6221], ["C", 0.3331, 0.9985, 0.6205], ["C", 0.1671, 0.1659, 0.6212], ["C", 0.3334, 0.4995, 0.6192], ["C", 0.5008, 0.8313, 0.6205], ["C", 0.5002, 0.3316, 0.6192], ["C", 0.6677, 0.6657, 0.6223], ["C", 0.8339, 0.9985, 0.6198], ["C", 0.6683, 0.1668, 0.6219], ["C", 0.8336, 0.4993, 0.6213], ["C", 0.0008, 0.8324, 0.62], ["C", 0.0013, 0.3328, 0.6195], ["Si", 0.1675, 0.6666, 0.5773], ["Si", 0.333, 0.9996, 0.5768], ["Si", 0.1667, 0.1664, 0.5769], ["Si", 0.333, 0.5001, 0.5761], ["Si", 0.4999, 0.8325, 0.5768], ["Si", 0.5, 0.3327, 0.5762], ["Si", 0.6672, 0.6667, 0.5773], ["Si", 0.8331, 0.9995, 0.5764], ["Si", 0.6669, 0.1669, 0.5772], ["Si", 0.8331, 0.4999, 0.5771], ["Si", 0.0, 0.833, 0.5767], ["Si", 0.0001, 0.3332, 0.5763], ["C", 0.1667, 0.5, 0.5622], ["C", 0.3333, 0.8333, 0.5622], ["C", 0.1667, 1.0, 0.5622], ["C", 0.3333, 0.3333, 0.5622], ["C", 0.5, 0.6667, 0.5622], ["C", 0.5, 0.1667, 0.5622], ["C", 0.6667, 0.5, 0.5622], ["C", 0.8333, 0.8333, 0.5622], ["C", 0.6667, 1.0, 0.5622], ["C", 0.8333, 0.3333, 0.5622], ["C", 0.0, 0.6667, 0.5622], ["C", 0.0, 0.1667, 0.5622], ["Si", 0.1667, 0.5, 0.5183], ["Si", 0.3333, 0.8333, 0.5183], ["Si", 0.1667, 1.0, 0.5183], ["Si", 0.3333, 0.3333, 0.5183], ["Si", 0.5, 0.6667, 0.5183], ["Si", 0.5, 0.1667, 0.5183], ["Si", 0.6667, 0.5, 0.5183], ["Si", 0.8333, 0.8333, 0.5183], ["Si", 0.6667, 1.0, 0.5183], ["Si", 0.8333, 0.3333, 0.5183], ["Si", 0.0, 0.6667, 0.5183], ["Si", 0.0, 0.1667, 0.5183], ["C", 0.1667, 0.6667, 0.5037], ["C", 0.3333, 0.0, 0.5037], ["C", 0.1667, 0.1667, 0.5037], ["C", 0.3333, 0.5, 0.5037], ["C", 0.5, 0.8333, 0.5037], ["C", 0.5, 0.3333, 0.5037], ["C", 0.6667, 0.6667, 0.5037], ["C", 0.8333, 0.0, 0.5037], ["C", 0.6667, 0.1667, 0.5037], ["C", 0.8333, 0.5, 0.5037], ["C", 0.0, 0.8333, 0.5037], ["C", 0.0, 0.3333, 0.5037], ["Si", 0.1667, 0.6667, 0.4599], ["Si", 0.3333, 0.0, 0.4599], ["Si", 0.1667, 0.1667, 0.4599], ["Si", 0.3333, 0.5, 0.4599], ["Si", 0.5, 0.8333, 0.4599], ["Si", 0.5, 0.3333, 0.4599], ["Si", 0.6667, 0.6667, 0.4599], ["Si", 0.8333, 0.0, 0.4599], ["Si", 0.6667, 0.1667, 0.4599], ["Si", 0.8333, 0.5, 0.4599], ["Si", 0.0, 0.8333, 0.4599], ["Si", 0.0, 0.3333, 0.4599], ["C", 1.0, 0.5, 0.4455], ["C", 0.1667, 0.8333, 0.4455], ["C", 0.0, 0.0, 0.4455], ["C", 0.1667, 0.3333, 0.4455], ["C", 0.3333, 0.6667, 0.4455], ["C", 0.3333, 0.1667, 0.4455], ["C", 0.5, 0.5, 0.4455], ["C", 0.6667, 0.8333, 0.4455], ["C", 0.5, 1.0, 0.4455], ["C", 0.6667, 0.3333, 0.4455], ["C", 0.8333, 0.6667, 0.4455], ["C", 0.8333, 0.1667, 0.4455], ["Si", 1.0, 0.5, 0.4016], ["Si", 0.1667, 0.8333, 0.4016], ["Si", 0.0, 0.0, 0.4016], ["Si", 0.1667, 0.3333, 0.4016], ["Si", 0.3333, 0.6667, 0.4016], ["Si", 0.3333, 0.1667, 0.4016], ["Si", 0.5, 0.5, 0.4016], ["Si", 0.6667, 0.8333, 0.4016], ["Si", 0.5, 1.0, 0.4016], ["Si", 0.6667, 0.3333, 0.4016], ["Si", 0.8333, 0.6667, 0.4016], ["Si", 0.8333, 0.1667, 0.4016], ["C", 0.1667, 0.6667, 0.387], ["C", 0.3333, 0.0, 0.387], ["C", 0.1667, 0.1667, 0.387], ["C", 0.3333, 0.5, 0.387], ["C", 0.5, 0.8333, 0.387], ["C", 0.5, 0.3333, 0.387], ["C", 0.6667, 0.6667, 0.387], ["C", 0.8333, 0.0, 0.387], ["C", 0.6667, 0.1667, 0.387], ["C", 0.8333, 0.5, 0.387], ["C", 0.0, 0.8333, 0.387], ["C", 0.0, 0.3333, 0.387], ["H", 0.1667, 0.6667, 0.3622], ["H", 0.3333, 0.0, 0.3622], ["H", 0.1667, 0.1667, 0.3622], ["H", 0.3333, 0.5, 0.3622], ["H", 0.5, 0.8333, 0.3622], ["H", 0.5, 0.3333, 0.3622], ["H", 0.6667, 0.6667, 0.3622], ["H", 0.8333, 0.0, 0.3622], ["H", 0.6667, 0.1667, 0.3622], ["H", 0.8333, 0.5, 0.3622], ["H", 0.0, 0.8333, 0.3622], ["H", 0.0, 0.3333, 0.3622], ["Si", 0.9942, 0.4982, 0.0003], ["Si", 0.1675, 0.8358, 0.9998], ["Si", 0.9996, 0.0007, 0.0006], ["Si", 0.1669, 0.3372, 0.9998], ["Si", 0.331, 0.6686, 0.9998], ["Si", 0.3314, 0.1682, 0.9998], ["Si", 0.4989, 0.5003, 0.9996], ["Si", 0.6674, 0.8329, 0.0006], ["Si", 0.4993, 0.9989, 0.0007], ["Si", 0.6643, 0.3341, 0.0006], ["Si", 0.8327, 0.6701, 1.0], ["Si", 0.8328, 0.1686, 0.0005], ["C", 0.1634, 0.6667, 0.0139], ["C", 0.3337, 0.0021, 0.0143], ["C", 0.1654, 0.1691, 0.0141], ["C", 0.333, 0.5031, 0.0142], ["C", 0.4993, 0.8326, 0.0143], ["C", 0.4981, 0.3332, 0.0143], ["C", 0.6648, 0.6659, 0.0149], ["C", 0.8336, 0.0019, 0.0144], ["C", 0.6649, 0.1665, 0.0146], ["C", 0.8309, 0.5015, 0.0144], ["C", 0.0017, 0.8354, 0.0147], ["C", 0.9998, 0.3345, 0.0147], ["Si", 0.1657, 0.6665, 0.0581], ["Si", 0.3334, 0.0006, 0.0582], ["Si", 0.1663, 0.1671, 0.0582], ["Si", 0.3334, 0.5009, 0.0581], ["Si", 0.4998, 0.8326, 0.0583], ["Si", 0.4996, 0.3331, 0.0582], ["Si", 0.666, 0.666, 0.0582], ["Si", 0.8336, 0.0005, 0.0583], ["Si", 0.6661, 0.1664, 0.0583], ["Si", 0.8328, 0.5004, 0.0582], ["Si", 0.0005, 0.8336, 0.0583], ["Si", 0.0002, 0.3334, 0.0583], ["C", 0.1667, 0.5, 0.0728], ["C", 0.3333, 0.8333, 0.0728], ["C", 0.1667, 1.0, 0.0728], ["C", 0.3333, 0.3333, 0.0728], ["C", 0.5, 0.6667, 0.0728], ["C", 0.5, 0.1667, 0.0728], ["C", 0.6667, 0.5, 0.0728], ["C", 0.8333, 0.8333, 0.0728], ["C", 0.6667, 1.0, 0.0728], ["C", 0.8333, 0.3333, 0.0728], ["C", 0.0, 0.6667, 0.0728], ["C", 0.0, 0.1667, 0.0728], ["Si", 0.1667, 0.5, 0.1167], ["Si", 0.3333, 0.8333, 0.1167], ["Si", 0.1667, 1.0, 0.1167], ["Si", 0.3333, 0.3333, 0.1167], ["Si", 0.5, 0.6667, 0.1167], ["Si", 0.5, 0.1667, 0.1167], ["Si", 0.6667, 0.5, 0.1167], ["Si", 0.8333, 0.8333, 0.1167], ["Si", 0.6667, 1.0, 0.1167], ["Si", 0.8333, 0.3333, 0.1167], ["Si", 0.0, 0.6667, 0.1167], ["Si", 0.0, 0.1667, 0.1167], ["C", 0.1667, 0.6667, 0.1313], ["C", 0.3333, 0.0, 0.1313], ["C", 0.1667, 0.1667, 0.1313], ["C", 0.3333, 0.5, 0.1313], ["C", 0.5, 0.8333, 0.1313], ["C", 0.5, 0.3333, 0.1313], ["C", 0.6667, 0.6667, 0.1313], ["C", 0.8333, 0.0, 0.1313], ["C", 0.6667, 0.1667, 0.1313], ["C", 0.8333, 0.5, 0.1313], ["C", 0.0, 0.8333, 0.1313], ["C", 0.0, 0.3333, 0.1313], ["Si", 0.1667, 0.6667, 0.175], ["Si", 0.3333, 0.0, 0.175], ["Si", 0.1667, 0.1667, 0.175], ["Si", 0.3333, 0.5, 0.175], ["Si", 0.5, 0.8333, 0.175], ["Si", 0.5, 0.3333, 0.175], ["Si", 0.6667, 0.6667, 0.175], ["Si", 0.8333, 0.0, 0.175], ["Si", 0.6667, 0.1667, 0.175], ["Si", 0.8333, 0.5, 0.175], ["Si", 0.0, 0.8333, 0.175], ["Si", 0.0, 0.3333, 0.175], ["C", 1.0, 0.5, 0.1895], ["C", 0.1667, 0.8333, 0.1895], ["C", 0.0, 0.0, 0.1895], ["C", 0.1667, 0.3333, 0.1895], ["C", 0.3333, 0.6667, 0.1895], ["C", 0.3333, 0.1667, 0.1895], ["C", 0.5, 0.5, 0.1895], ["C", 0.6667, 0.8333, 0.1895], ["C", 0.5, 1.0, 0.1895], ["C", 0.6667, 0.3333, 0.1895], ["C", 0.8333, 0.6667, 0.1895], ["C", 0.8333, 0.1667, 0.1895], ["Si", 1.0, 0.5, 0.2334], ["Si", 0.1667, 0.8333, 0.2334], ["Si", 0.0, 0.0, 0.2334], ["Si", 0.1667, 0.3333, 0.2334], ["Si", 0.3333, 0.6667, 0.2334], ["Si", 0.3333, 0.1667, 0.2334], ["Si", 0.5, 0.5, 0.2334], ["Si", 0.6667, 0.8333, 0.2334], ["Si", 0.5, 1.0, 0.2334], ["Si", 0.6667, 0.3333, 0.2334], ["Si", 0.8333, 0.6667, 0.2334], ["Si", 0.8333, 0.1667, 0.2334], ["C", 0.1667, 0.6667, 0.248], ["C", 0.3333, 0.0, 0.248], ["C", 0.1667, 0.1667, 0.248], ["C", 0.3333, 0.5, 0.248], ["C", 0.5, 0.8333, 0.248], ["C", 0.5, 0.3333, 0.248], ["C", 0.6667, 0.6667, 0.248], ["C", 0.8333, 0.0, 0.248], ["C", 0.6667, 0.1667, 0.248], ["C", 0.8333, 0.5, 0.248], ["C", 0.0, 0.8333, 0.248], ["C", 0.0, 0.3333, 0.248], ["H", 0.1667, 0.6667, 0.2728], ["H", 0.3333, 0.0, 0.2728], ["H", 0.1667, 0.1667, 0.2728], ["H", 0.3333, 0.5, 0.2728], ["H", 0.5, 0.8333, 0.2728], ["H", 0.5, 0.3333, 0.2728], ["H", 0.6667, 0.6667, 0.2728], ["H", 0.8333, 0.0, 0.2728], ["H", 0.6667, 0.1667, 0.2728], ["H", 0.8333, 0.5, 0.2728], ["H", 0.0, 0.8333, 0.2728], ["H", 0.0, 0.3333, 0.2728], ["O", 0.9054, 0.8214, 0.8395], ["O", 0.5387, 0.0602, 0.8522], ["Ta", 0.3674, 0.6251, 0.7883], ["O", 0.8298, 0.1829, 0.9627], ["Ta", 0.2024, 0.8415, 0.7604], ["O", 0.851, 0.3002, 0.7258], ["O", 0.3159, 0.6768, 0.9611], ["O", 0.078, 0.5424, 0.8588], ["O", 0.6171, 0.6253, 0.8511], ["O", 0.8654, 0.8468, 0.7232], ["O", 0.1575, 0.9532, 0.7307], ["O", 0.9877, 0.2438, 0.7834], ["O", 0.084, 0.8435, 0.7927], ["O", 0.4913, 0.9822, 0.6721], ["O", 0.831, 0.1974, 0.8569], ["Ta", 0.7112, 0.4216, 0.8044], ["O", 0.5675, 0.7411, 0.7903], ["Ta", 0.6821, 0.1738, 0.7476], ["O", 0.6459, 0.3391, 0.6734], ["Ta", 0.8441, 0.9844, 0.7025], ["O", 0.3072, 0.4354, 0.7797], ["O", 0.2381, 0.6848, 0.7769], ["O", 0.186, 0.8519, 0.9613], ["O", 0.3596, 0.6568, 0.6744], ["O", 0.9954, 0.8654, 0.9119], ["O", 0.7139, 0.3554, 0.7652], ["O", 0.8636, 0.9499, 0.7941], ["O", 0.866, 0.1671, 0.6721], ["O", 0.9929, 0.1584, 0.7214], ["Ta", 0.2797, 0.6945, 0.8654], ["O", 0.8373, 0.6909, 0.963], ["O", 0.3671, 0.8804, 0.733], ["O", 0.7769, 0.499, 0.8489], ["O", 0.5259, 0.2755, 0.8175], ["O", 0.4867, 0.9778, 0.9625], ["Ta", 0.8608, 0.1213, 0.8133], ["O", 0.5425, 0.4757, 0.7221], ["O", 0.6619, 0.1424, 0.9114], ["O", 0.4685, 0.4698, 0.6703], ["Ta", 0.6582, 0.5215, 0.8816], ["Zr", 0.3518, 0.3597, 0.9286], ["O", 0.2358, 0.0565, 0.8436], ["O", 0.44, 0.6582, 0.7321], ["Ta", 0.0086, 0.3436, 0.6994], ["O", 0.1766, 0.3537, 0.9614], ["Ta", 0.4908, 0.2995, 0.702], ["O", 0.1883, 0.1695, 0.9105], ["O", 0.8603, 0.6786, 0.6741], ["O", 0.6768, 0.8553, 0.6738], ["O", 0.6852, 0.0043, 0.724], ["Zr", 0.1543, 0.2503, 0.758], ["O", 0.1549, 0.8318, 0.6731], ["Ta", 0.3531, 0.8527, 0.9323], ["O", 0.6688, 0.3301, 0.9625], ["O", 0.3126, 0.9839, 0.9121], ["O", 0.6922, 0.0999, 0.7861], ["O", 0.3479, 0.1728, 0.6723], ["O", 0.9965, 0.4781, 0.6727], ["O", 0.9617, 0.3589, 0.9068], ["O", 0.4862, 0.4862, 0.9622], ["O", 0.4527, 0.8289, 0.8954], ["O", 0.7037, 0.924, 0.839], ["Ta", 0.4051, 0.0675, 0.827], ["O", 0.298, 0.2921, 0.7206], ["O", 0.683, 0.8368, 0.9632], ["Ta", 0.8868, 0.4009, 0.8637], ["O", 0.7309, 0.6042, 0.7962], ["O", 0.7802, 0.9439, 0.9066], ["O", 0.7812, 0.4342, 0.9002], ["O", 0.1915, 0.6836, 0.9095], ["O", 0.1717, 0.3533, 0.6721], ["Zr", 0.48, 0.845, 0.7048], ["O", 0.8542, 0.3705, 0.8179], ["Ta", 0.0635, 0.9869, 0.8192], ["O", 0.4861, 0.3677, 0.8937], ["O", 0.0406, 0.6846, 0.7328], ["O", 0.1703, 0.444, 0.7256], ["O", 0.6955, 0.655, 0.9121], ["O", 0.3735, 0.9879, 0.7879], ["Ta", 0.8184, 0.829, 0.934], ["O", 0.3461, 0.6226, 0.8331], ["O", 0.3148, 0.1674, 0.9616], ["O", 0.0165, 0.1258, 0.8364], ["Zr", 0.1432, 0.4932, 0.9319], ["O", 0.2954, 0.4883, 0.9065], ["O", 0.5213, 0.1741, 0.7281], ["Ta", 0.7265, 0.7646, 0.8179], ["O", 0.2823, 0.8399, 0.8458], ["Ta", 0.1623, 0.0092, 0.931], ["O", 0.9814, 0.4809, 0.9622], ["Ta", 0.3693, 0.4938, 0.7067], ["O", 0.9844, 0.9833, 0.6723], ["O", 0.168, 0.1164, 0.785], ["Ta", 0.0143, 0.8006, 0.7049], ["O", 0.0001, 0.9919, 0.962], ["Zr", 0.6667, 0.0016, 0.8786], ["Ta", 0.7874, 0.2966, 0.9345]]}, "definitions": "The barrier for holes is the channel's valence edge less the insulator's, and that for electrons is the insulator's conduction edge less the channel's. By our own rule, the glass's valence edge passes over one filled level for every 20 anions, which in oxides usually puts it 0.2 to 0.7 eV under the highest, and with nitrogen can put it further. Its conduction edge passes over up to as many empty levels that are spread over fewer than ten atoms.", "run_times": ["r²SCAN and HSE06 on the channel's crystal (8 atoms): 8 s on 16 vCPUs (Intel Xeon).", "melt, quench and vibrations of the glass with PET-MAD, 6 runs (102 atoms): 1,715 to 2,335 s each on 4 vCPUs (AMD EPYC).", "r²SCAN relaxation of the glass in the DFT code, 6 runs (102 atoms): 155 to 706 s each on 16 vCPUs (AMD EPYC, Intel Xeon).", "levels of the glass in the DFT code, once with HSE06 and twice with dielectric-dependent PBE0, 6 runs (102 atoms): 249 to 494 s each on 16 vCPUs (AMD EPYC, Intel Xeon).", "melt and quench of the insulator on the channel with PET-MAD, 10 runs (265 atoms): 671 to 2,036 s each on 16 vCPUs (AMD EPYC, Intel Xeon).", "r²SCAN relaxation of the stack in the DFT code, 10 runs (361 atoms): 168 to 348 s each on 16 vCPUs (AMD EPYC, Intel Xeon)."]}